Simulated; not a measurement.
{"formula": "NaCuPuS3", "space_group": "Cmcm", "property": "orbital make-up of the electronic states", "method": {"name": "r²SCAN, with Löwdin's projections of the states", "program": "our DFT code", "known_error": "In our tests on 61 crystals, our DFT code and VASP agreed within 0.05 eV on a centre and 1 point on a share nine times in ten, but another choice of orbitals often changes a share by 10 to 60% of itself, and typically moves a centre by 0.1 eV, or by 0.3 for an early metal's d and 0.7 for a metal's p."}, "notes": ["Our DFT code projects the states on free atoms' orbitals, made orthogonal by Löwdin's method, and our own script averages over energy, so counts and shares are approximate.", "A shell's centre is the mean energy of the middle 80% of its filled states, over all its element's atoms, and its marks are the means around their 10% and 90% points. Its count includes its share of the bonds, so a formally empty shell has one too.", "Energies are from the valence-band top, and states are counted down to −12 eV, or −17 for Pu 6d and S 3p. A shell may have gaps between its marks, so its centre is a mean and needn't be a level. Weight in a distant band can pull a mark far out, and the centre too.", "In reality the 5f states of Pu are much changed by spin–orbit coupling and by correlation, which are left out, so their figures are only a rough guide.", "The shares of the highest filled and the lowest empty state are means over any states that are degenerate with them. Those within 0.3 eV can differ, since a flatter band nearby can outweigh that state.", "The rest of the states lies in shells that aren't named, such as most elements' outer s, or in no orbital, as between the atoms. Most metals' empty p shells aren't projected on, so their neighbours' counts and shares take in part of that weight.", "The d shell of Pu is wide enough to take in part of the neighbours' states, so its weight in the filled states can be too high.", "The remaining notes are on the crystal's structure and ground state.", "A partly filled 5f shell has several states in r²SCAN, and a calculation can end in one that is up to 0.1 eV per atom above the lowest, with another gap and another ranking of the magnetic orders.", "r²SCAN puts the filled 5f levels of plutonium too high and the empty ones too low, so the real gap may be much wider than r²SCAN's.", "r²SCAN can choose the wrong magnetic order, or give one to a crystal that really has none."], "caution": "The crystal's structure or ground state is in some doubt; see the notes after the results.", "structure": {"cell": {"a": 3.936, "b": 12.702, "c": 10.323}, "sites": [["Na", "4c", 0, 0.2509, 0.25], ["Cu", "4c", 0, 0.5289, 0.25], ["Pu", "4a", 0, 0, 0], ["S", "4c", 0, 0.9253, 0.25], ["S", "8f", 0, 0.3676, 0.5704]], "relaxed_in": "r²SCAN", "starting_structure": "a calculated one from the Alexandria database"}, "values": {"filled_shells": {"Cu 3d": {"electrons_per_atom": 9.6, "centre_eV": -2.32, "lower_mark_eV": -3.8, "upper_mark_eV": -0.8}, "Pu 6d": {"electrons_per_atom": 2.5, "centre_eV": null, "lower_mark_eV": null, "upper_mark_eV": -1.4}, "Pu 5f": {"electrons_per_atom": 5.1, "centre_eV": -1.49, "lower_mark_eV": -2.8, "upper_mark_eV": -0.5}, "S 3p": {"electrons_per_atom": 4.6, "centre_eV": -2.89, "lower_mark_eV": -4.5, "upper_mark_eV": -0.9}}, "shares_within_0.3_eV_of_the_valence_band_top_percent": {"Pu 5f": 58, "S 3p": 23, "Cu 3d": 15, "Pu 6d": 2, "the rest": 2}, "shares_within_0.3_eV_of_the_conduction_band_bottom_percent": {"Pu 5f": 85, "S 3p": 9, "Cu 3d": 3, "Pu 6d": 1, "the rest": 2}, "shares_of_the_highest_filled_state_percent": {"Pu 5f": 75, "S 3p": 14, "Cu 3d": 10, "the rest": 1}, "shares_of_the_lowest_empty_state_percent": {"Pu 5f": 98, "Cu 3d": 1, "the rest": 1}, "other_spins_edge_below_the_valence_band_top_eV": 0.48, "other_spins_edge_above_the_conduction_band_bottom_eV": 1.31, "top_and_bottom_have_opposite_spins": false}, "ground_state": {"method": "r²SCAN", "program": "our DFT code", "energy_above_hull_meV_per_atom": 0, "magnetic_order": "ferromagnetic", "kind_of_order_is_decided_in_this_method": false}, "notes_on_the_results": {"notes": ["Part of Pu 6d lies far down, among the s bands, which pull its lower mark down to −12.7 eV, and can pull its centre too, which comes out at −5.03 eV, so neither is given as a value.", "The remaining notes are on the crystal's structure and ground state.", "The ground state's moments on plutonium are the spins alone, without the orbital moments that spin–orbit coupling brings. The real moments on plutonium, and their order, may be quite different, or they may vanish.", "The magnetic order is undecided, since the lowest states are too close to rank with confidence."]}, "run_times": {"this_property": ["Our DFT code, r²SCAN single point with density of states (12 atoms, 192 k-points, 1,350-point k-mesh for the density of states, spin-polarised): 73 s on 16 vCPUs (AMD EPYC)."]}}